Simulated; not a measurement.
{"material": "amorphous Nb₆₁Ti₃₉ oxide", "nominal_atomic_percent": {"Nb": 18.46, "O": 69.74, "Ti": 11.8}, "how_its_cells_were_made": "The learned potential PET-MAD-S 1.6 cooled 6 melts of about 98 atoms (starting temperature 2900 to 3900 K) at 65 to 85 K/ps, with its pressure corrected to DFT's, to 45% of their starting temperature, and then to 300 K in a few ps. VASP, in r²SCAN+rVV10 without spin, then relaxed each glass's atoms and volume at 0 K. Springs kept the hot anions from pairing. So fast a quench leaves more disorder than a real glass has, and the composition may really crystallise or unmix.", "cells": 6, "density": {"method": "The volume that VASP's r²SCAN+rVV10 gave after the learned potential's quench.", "known_error": "It was 4% from the measured density (root mean square) in 45 oxide glasses and dense films.", "g_per_cm3": 4.3}, "thermal_conductivity": {"method": "Calculated by the harmonic theory of Allen and Feldman, in r²SCAN+rVV10 without spin, by our plane-wave PAW DFT code. That relaxed each cell's atoms again at its volume, to 0.003 eV/Å, and found its force constants by perturbation theory, at 500 eV and Γ. They were interpolated to 4×4×4 wavevectors, with the long-ranged forces of the Born charges. A mode's diffusivity sums its couplings to the others by the heat flux, and we gave that sum's delta function a Gaussian's standard deviation of 1.1 to 1.2 meV, which is four spacings of the lower half of the modes. The modes have Bose–Einstein statistics, and the structure is frozen at every temperature. Anharmonicity, the long free paths of sound waves, any electrons' heat and a film's interfaces are left out.", "known_error": "It usually reads low, and it failed its check on films. For about 55 bulk oxide glasses at room temperature, it gave a median 0.8 of the measured value, and 0.65 to 1.1 for eight in ten. About a quarter of those were measured as diffusivities, which we multiplied by our own heat capacities. For 19 oxide and nitride films the median was 0.8 too, but that range was 0.5 to 1.6, and it predicted the changes between one laboratory's films no better than assuming none. In–Zn and In–Ga–Zn oxides read 0.45 to 0.75, and no oxide of Hf or Zr could be checked. Other temperatures are nearly unchecked, and the cold values can be much lower still, as Si₃N₄'s was at 100 K.", "numerical_tests": "In tests on three to fourteen oxide cells each, other k-points, a higher cutoff or HSE06 moved the value at 300 K by under 2%. Twice the atoms moved Al₂O₃'s by 2%, and SiO₂'s by −1 ± 8%. VASP's force constants, with our own sum, agreed within 3% in two cells.", "cautions": ["Some of these results are doubtful; see the notes after them."], "at_300_k_w_per_m_k": 0.905, "its_standard_error_over_the_cells": 0.04, "by_cell_at_300_k_w_per_m_k": {"1": 0.939, "2": 0.863, "3": 0.834, "4": 1.05, "5": 0.797, "6": 0.951}, "thermal_diffusivity_at_300_k_mm2_per_s": 0.39, "by_temperature_w_per_m_k": {"100 K": 0.445, "150 K": 0.621, "200 K": 0.747, "250 K": 0.838, "300 K": 0.905, "400 K": 0.992, "500 K": 1.04, "600 K": 1.07}, "notes_on_the_results": {"cautions": ["In cells 5 and 6, some interpolated modes away from Γ are imaginary, and are left out."]}}, "minimum_thermal_conductivity": {"method": "Cahill and Pohl's formula, for comparison, with the speeds of sound from Voigt's averages of VASP's r²SCAN+rVV10 elastic constants. For those a learned potential proposed how the ions follow a strain.", "known_error": "For about 75 oxides and nitrides, the value at 300 K was a median 1.0 times the measured one, and 0.7 to 1.6 for eight in ten. Such cells' Young's moduli average about a fifth under the measured ones, so the speeds are probably a tenth low.", "longitudinal_and_transverse_speeds_km_per_s": [5.04, 2.76], "at_300_k_w_per_m_k": 0.94, "at_high_temperature_w_per_m_k": 1.1}, "thermodynamics": {"method": "Our harmonic sums over the same r²SCAN+rVV10 modes of our DFT code, at constant volume.", "known_error": "They weren't checked against measurements. They leave out anharmonicity, expansion, the glass transition and the configurational entropy.", "heat_capacity_j_per_g_k": {"100 K": 0.212, "150 K": 0.328, "200 K": 0.419, "250 K": 0.488, "300 K": 0.539, "400 K": 0.606, "500 K": 0.645, "600 K": 0.669}, "vibrational_entropy_at_300_k_j_per_k_and_mole_of_atoms": 18.6, "zero_point_energy_mev_per_atom": 72.9}, "vibrations": {"method": "Our sums over the same harmonic r²SCAN+rVV10 modes and Allen–Feldman diffusivities of our DFT code, with the cells pooled. A participation ratio is 1 where all atoms share a mode's energy equally.", "known_error": "They weren't checked against measurements. In four cells of various glasses, VASP's wavenumbers agreed within about 5 cm⁻¹ (root mean square). So small a cell describes the lowest band poorly, and overstates a localised mode's participation ratio.", "columns": ["per cent of the modes", "their mean diffusivity in mm²/s", "per cent of the conductivity at 300 K", "their mean participation ratio at Γ", "per cent of the infrared intensity at Γ, by the Born charges of every cell"], "by_wavenumber_per_cm": {"0 to 50": [1.6, 1.04, 5.8, 0.3, 0.1], "50 to 100": [5.9, 0.606, 12.4, 0.34, 0.7], "100 to 150": [7.7, 0.509, 13.3, 0.42, 1.7], "150 to 200": [8.8, 0.447, 13.0, 0.46, 3.1], "200 to 250": [9.3, 0.394, 11.7, 0.46, 5.5], "250 to 300": [8.9, 0.356, 9.6, 0.46, 7.0], "300 to 350": [7.9, 0.338, 7.7, 0.45, 7.7], "350 to 400": [7.1, 0.298, 5.7, 0.41, 7.7], "400 to 450": [6.5, 0.268, 4.4, 0.37, 8.1], "450 to 500": [6.4, 0.263, 3.9, 0.35, 8.9], "500 to 550": [5.1, 0.257, 2.8, 0.31, 10.4], "550 to 600": [4.6, 0.268, 2.4, 0.27, 12.0], "600 to 650": [4.8, 0.261, 2.2, 0.27, 10.7], "650 to 700": [3.8, 0.225, 1.4, 0.25, 7.2], "700 to 750": [1.5, 0.191, 0.4, 0.19, 2.3], "750 to 800": [1.8, 0.395, 0.9, 0.28, 1.5], "800 to 850": [2.4, 0.382, 1.0, 0.26, 2.1], "850 to 900": [2.6, 0.395, 1.0, 0.24, 1.9], "900 to 950": [2.4, 0.28, 0.6, 0.16, 1.1], "950 to 1000": [0.8, 0.16, 0.1, 0.1, 0.2]}}, "dielectric_response": {"method": "Perturbation theory in r²SCAN+rVV10 by our DFT code, on a shifted 2×2×2 mesh, with the ions' part from the harmonic modes at Γ. One soft mode can dominate that part in a cell, so these are medians over every cell.", "known_error": "These weren't themselves checked against measurements. In 356 oxide cells both constants were a median 2% above those of a method in VASP, whose static constant erred by about 25% against measured oxides. That one was 1.6 to 1.8 times too high for five of nine films with much La or Zr, and only 0.4 to 0.6 of the four highest measured constants, those of Nb₂O₅, SrTa₂O₆, LaLuO₃ and a bismuth borate.", "electronic_dielectric_constant": 5.02, "static_dielectric_constant": 26.7, "mean_born_charges_e": {"Nb": 6.29, "O": -2.59, "Ti": 5.46}}, "run_times": ["r²SCAN+rVV10 relaxation, perturbation theory with a field and Allen–Feldman sums in our DFT code, 6 runs (96 to 99 atoms): 466 to 557 s each on 16 vCPUs (AMD EPYC)."]}